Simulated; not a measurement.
{"formula": "SrSn2", "space_group": "P-3m1", "property": "electric field gradients and quadrupole couplings", "method": {"name": "r²SCAN", "program": "dft", "known_error": "These runs use's own PAW data, which differ from the ground state's."}, "notes": ["The gradients are for atoms at rest. Vzz is the tensor's principal value of largest size. A coupling is the size of eQVzz/h, for the isotope's tabulated quadrupole moment Q (Stone, IAEA, INDC(NDS)-0833, 2021).", "Spin–orbit coupling is left out, which can move the gradients at and beside Sn. In our tests it moved some heavy elements' by next to nothing, and Bi's in Bi₂Se₃ by over half."], "caution": "Some of these results are doubtful; see the notes after them.", "structure": {"cell": {"a": 4.583, "c": 5.461}, "sites": [["Sr", "1a", 0, 0, 0], ["Sn", "2d", "1/3", "2/3", 0.3873]], "relaxed_in": "r²SCAN", "starting_structure": "a calculated one, made by putting other elements into a structure from the Materials Project or the Crystallography Open Database and relaxing it with the learned potential PET-OMat"}, "values": {"sites": {"Sr": {"Vzz_1e21_V_per_m2": 2.2, "asymmetry": 0.0, "Vzz_axis": "along c", "isotope": "87Sr", "quadrupole_coupling_size_MHz": 16.2, "highest_NQR_line_MHz": 2.7}, "Sn": {"Vzz_1e21_V_per_m2": -7.83, "asymmetry": 0.0}}}, "ground_state": {"method": "r²SCAN", "program": "dft", "energy_above_hull_meV_per_atom": 12, "magnetic_order": "none"}, "notes_on_the_results": {"notes": ["At Sn, a coarser mesh of k-points may change the gradient by up to a quarter, or by 0.04 × 10²¹ V/m² where it is small.", "The remaining notes are on the crystal's structure and ground state.", "The crystal lies 12 meV per atom above another structure of this formula, one built by analogy with a form of CaGe₂, in space group P6_3mc."]}, "run_times": {"this_property": ["r²SCAN single point with electric field gradients (3 atoms, 12,348 k-points): 90 s on 4 vCPUs (Intel Xeon).", "r²SCAN single point with electric field gradients on a coarser k-mesh as a check (3 atoms, 3,888 k-points): 28 s on 4 vCPUs (Intel Xeon).", "Together these used 7.9 vCPU-minutes."]}}